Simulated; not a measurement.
{"formula": "Tl2TcBr6", "space_group": "Fm-3m", "property": "relaxed structure and formation energy", "method": {"name": "r²SCAN+rVV10", "program": "our DFT code"}, "notes": ["A learned potential took the relaxation's first steps, and DFT finished it. No distortion of lower symmetry was looked for, except any that an order of spins or orbitals brings, so the crystal may be unstable against one.", "The values with spin–orbit coupling rest on a further run, with no atom moved and the spins started along c. All the others leave it out. In our tests on six compounds, our DFT code and VASP differed by 0.01 eV per atom on average in the coupling's effect on the formation energy.", "The hull is built from a list of measured and predicted phases of these elements, in the same method. Most of those were relaxed by a learned potential and then loosely by DFT, which in a few left the potential's cell as it was.", "In our tests the cohesive energies of 22 transition metals missed by 0.4 eV per atom on average, and a compound carries its elements' errors in proportion.", "Without spin–orbit coupling, which lowers free atoms of Tl, Pb, Bi and Po, the cohesive energy is too high.", "The density takes Tc's mass number as 98.", "The formation energy is relative to hcp Tl, hcp Tc and solid Br₂.", "Our list of phases has no other structure of this formula, so none was compared.", "Technetium has no stable isotope, so this crystal is radioactive.", "Its gap is called direct or indirect in the zone of the magnetic cell, which is twice as large as the crystal's primitive cell and folds its bands.", "Without a U, the gap in r²SCAN+rVV10 of a compound with moments on an open d shell can be several times too narrow.", "r²SCAN+rVV10 can choose the wrong magnetic order, or give one to a crystal that really has none."], "caution": "Some of these results are doubtful; see the notes after them.", "values": {"formation_energy_eV_per_atom": -0.815, "energy_above_hull_meV_per_atom": 0, "cohesive_energy_eV_per_atom": 3.06, "band_gap_eV": 1.67, "gap_is_direct": true, "least_direct_gap_eV": 1.67, "density_g_per_cm3": 6.12, "volume_Å3_per_atom": 29.71, "magnetic_order": "antiferromagnetic", "kind_of_order_is_decided_in_this_method": true, "net_moment_μB_per_formula_unit": 0.0, "formation_energy_with_spin_orbit_eV_per_atom": -0.77, "band_gap_with_spin_orbit_eV": 1.58, "dimensions_of_bonding": 3, "is_polar": false, "nearest_neighbours_Å": {"Tc–Br": 2.51, "Tl–Br": 3.62}, "neighbours": {"Tl": "12 Br at 3.62 Å [TlBr₁₂ cuboctahedron]", "Tc": "6 Br at 2.51 Å [TcBr₆ octahedron]", "Br": "1 Tc at 2.51 Å and 4 Tl at 3.62 Å"}, "lowest_mixture_of_other_formulas": [{"formula": "TcBr4", "space_group": "Pbca", "share_of_atoms": 0.556, "formation_energy_eV_per_atom": -0.566, "structure_is_from": "the Materials Project"}, {"formula": "TlBr", "space_group": "Pm-3m", "share_of_atoms": 0.444, "formation_energy_eV_per_atom": -0.954, "structure_is_from": "the Materials Project"}], "energy_above_that_mixture_meV_per_atom": -76}, "structure": {"cell": {"a": 10.226}, "sites": [["Tl", "8c", 0.25, 0.25, 0.25], ["Tc", "4a", 0, 0, 0], ["Br", "24e", 0.2451, 0, 0]], "relaxed_in": "r²SCAN+rVV10", "before_relaxation": {"source": "a calculated one, made by putting other elements into a structure from the Materials Project or the Crystallography Open Database and relaxing it with the learned potential PET-OMat", "space_group": "Fm-3m", "cell": {"a": 10.588}, "sites": [["Tl", "8c", 0.25, 0.25, 0.25], ["Tc", "4a", 0, 0, 0], ["Br", "24e", 0.2384, 0, 0]]}}, "notes_on_the_results": {"notes": ["Through its 12 Br, Tl shares faces with 6 Tl and 4 Tc, and corners with 12 Tl. Through its 6 Br, Tc shares faces with 8 Tl.", "The relaxed crystal is itself among the listed phases, one from OQMD.", "In its magnetic order, a distortion strains the crystal by up to 0.2%, which is averaged out in the structure that is given."], "on_the_method": {"known_error": "On compounds with a large volume per atom in our tests, it missed measured formation enthalpies by 0.06 eV per atom and volumes by 1.7% on average. Its competing phases and elements may have used any of our builds. Put on one zero, their energies agreed within 0.13 meV per atom in nine of ten, but about one magnetic run in fifty ended in another state."}}, "run_times": {"relaxation_and_ground_state": ["Our DFT code, r²SCAN+rVV10 single point, 6 runs: from 6 s (9 atoms, 4×4×4 k-mesh, light settings) to 27 s (18 atoms, 32 k-points, spin-polarised, light settings) on 4 vCPUs (Intel Xeon), summing to 98 s.", "Our DFT code, r²SCAN+rVV10 relaxation, 4 runs (spin-polarised): from 4 s (9 atoms, 5×5×5 k-mesh, 2 steps) to 13 s (18 atoms, 108 k-points, 4 steps) on 16 vCPUs (AMD EPYC), summing to 28 s.", "Our DFT code, r²SCAN+rVV10 single point with band energies, 3 runs (18 atoms, spin-polarised): from 7 s (18 k-points, bands at 10 k-points) to 18 s (108 k-points, bands at 16 k-points) on 16 vCPUs, summing to 37 s.", "Our DFT code, r²SCAN+rVV10+SOC single point with band energies (18 atoms, 18 k-points, bands at 10 k-points): 15 s on 16 vCPUs (AMD EPYC).", "Together these used 28 vCPU-minutes."]}}